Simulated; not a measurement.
{"formula": "SrVO3", "space_group": "P4/mbm", "property": "magnetic ground state among collinear orders", "method": {"name": "r²SCAN+U (U = 1 eV on V)", "program": "dft", "known_error": "On oxides and halides with a U in our tests, it told rightly whether a magnet has a net moment or is an antiferromagnet in 158 of 184, missed measured ordered moments by 0.3 μB on average, and gave an order to 10 of 11 that really have none. Its competing phases and elements may have used one too. Put on one zero, their energies agreed within 0.13 meV per atom in nine of ten, but about one magnetic run in fifty ended in another state."}, "notes": ["The moments are spins alone, and a site's is that within a sphere whose radius is about 0.4 of its atom's shortest bond.", "A label such as O2 counts that element's sites, in the structure's order.", "A U can give moments to a compound with one d electron that really has none, as it does the metal SrVO₃, and VO₂, whose ions really pair."], "caution": "Some of these results are doubtful; see the notes after them.", "values": {"magnetic_order": "antiferromagnetic", "kind_of_order_is_decided_in_this_method": true, "net_moment_μB_per_formula_unit": 0.0, "site_moments_μB": {"V": [0.74, -0.74], "O2": [0.04, -0.04]}, "list_of_orders": [{"order": "the ground state's order (spins opposed in none of the V–V pairs at 3.83 Å, all at 3.89 Å, none at 5.42 Å and all at 5.46 Å)", "energy_meV_per_magnetic_atom": -18.9}, {"order": "spins opposed in half of the V–V pairs at 3.83 Å, all at 3.89 Å, all at 5.42 Å and half at 5.46 Å", "energy_meV_per_magnetic_atom": -7.6}, {"order": "spins opposed in half of the V–V pairs at 3.83 Å, all at 3.89 Å, half at 5.42 Å and half at 5.46 Å", "energy_meV_per_magnetic_atom": -7.4}, {"order": "spins opposed in half of the V–V pairs at 3.83 Å, half at 3.89 Å, none at 5.42 Å and half at 5.46 Å", "energy_meV_per_magnetic_atom": -2.3}, {"order": "spins opposed in all of the V–V pairs at 3.83 Å, all at 3.89 Å, none at 5.42 Å and none at 5.46 Å", "energy_meV_per_magnetic_atom": -0.1}, {"order": "parallel spins", "energy_meV_per_magnetic_atom": 0}]}, "structure": {"cell": {"a": 5.406, "c": 3.936}, "sites": [["Sr", "2a", 0, 0, 0], ["V", "2c", 0, 0.5, 0.5], ["O", "2d", 0, 0.5, 0], ["O", "4h", 0.2407, 0.7407, 0.5]], "relaxed_in": "r²SCAN+U (U = 1 eV on V)", "starting_structure": "a calculated one from the Open Quantum Materials Database"}, "measured": ["Measurements find no magnetic order (for the crystal whose published structure has space group Pm-3m; quoted by Varignon et al., Nature Communications, 2019)."], "ground_state": {"method": "r²SCAN+U", "program": "dft", "energy_above_hull_meV_per_atom": 0}, "notes_on_the_results": {"notes": ["By their coarse meshes of k-points, the list's energies can be several meV off.", "The crystal's relaxation began in space group Pnma with 20 atoms in the primitive cell, and ended within 0.03 Å of the higher symmetry of space group P4/mbm.", "Spins are parallel out to 3.82 Å, and opposed in all of the V–V pairs at 3.94 Å and in none at 5.41 Å. The spins form alternating (001) layers, 3.9 Å apart. The pairs that O bridges at over 140° are V–O–V at 3.82 Å (180°), all parallel; and V–O–V at 3.94 Å (180°), all opposed.", "This is the lowest state found from 14 collinear starts. The list's distances and energies, per V, are from rougher runs with fewer k-points, on the structure relaxed from parallel spins. With the two compared states relaxed and with the full k-points, this state lies 31 meV per V below parallel spins. The list leaves out further states, from −1.5 up.", "The electrons with a U may settle in several states, and this is the lowest that a search found in this cell."]}}